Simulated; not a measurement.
{"formula": "NaCuZrS3", "space_group": "Cmcm", "property": "point defect", "of": {"defect": "Mg on Cu's site"}, "method": {"name": "DD-RSH-CAM supercell at one k-point, with the atoms held where r²SCAN left them after a search in PBEsol, and corrected for its size", "program": "VASP 6.6.1, with our DFT code for the band gap and the permittivities, and pydefect 0.10.1 for the correction", "known_error": "Seventeen donors' levels were 0.19 eV from measured ones on average, but the six deeper than 0.1 eV were 0.4 off and the worst 1.7."}, "notes": ["Charges from +1 to −1 were calculated, in a supercell of 60 atoms whose images lie 9.8 Å apart. There, at one mean-value k-point, away from Γ, VASP relaxed ten defect structures with PBEsol, and then, with r²SCAN, the best at each charge that the defect held. A relaxation stops, often at its first step in the second functional, once it is predicted to gain under 4 meV more in the first or 8 meV in the second, and that gain is counted. One that runs out of steps may have up to 50 meV left. The size correction (after Kumagai and Oba) uses a static permittivity of 10 to 69 by axis.", "Only the nearest neighbours are listed, so longer bonds may be left out.", "A shallow level's depth isn't the hybrid's own, since the model takes its mass and permittivity from the study in r²SCAN.", "The remaining notes are on the crystal's structure and ground state.", "r²SCAN puts Cu's and Ag's filled d levels too high, so such a compound's gap is typically 0.6 to 1.1 eV too narrow, and can close."], "caution": "Some of these results are doubtful; see the notes after them.", "values": {"host_band_gap_eV": 1.74, "stable_charges": [1, 0], "further_charges_may_be_stable": true, "transition_levels": [{"charges": "+1/0", "above_valence_band_eV": 1.73, "below_conduction_band_eV": 0.01, "kind": "shallow donor"}]}, "structure": {"cell": {"a": 3.704, "b": 12.969, "c": 9.782}, "sites": [["Na", "4c", 0, 0.2501, 0.25], ["Cu", "4c", 0, 0.5302, 0.25], ["Zr", "4a", 0, 0, 0], ["S", "4c", 0, 0.9229, 0.25], ["S", "8f", 0, 0.3693, 0.5604]], "relaxed_in": "r²SCAN", "starting_structure": "a calculated one from the Materials Project"}, "ground_state": {"method": "r²SCAN", "program": "our DFT code", "energy_above_hull_meV_per_atom": 0, "magnetic_order": "none"}, "notes_on_the_results": {"notes": ["VASP then ran DD-RSH-CAM on two of the defect's structures and on the perfect cell, with the atoms held. Those are the states that were stable in r²SCAN or might become so, and the hybrid hasn't tested any other charge. The valence-band top is the perfect cell's highest level, moved by r²SCAN's step from its k-point to the true top, and the gap of 1.7 eV is DD-RSH-CAM's by our DFT code. DD-RSH-CAM's share of exact exchange falls from 100% at short range to 13% at long range, which is the inverse of the crystal's electronic permittivity, and is half way between at 0.4 Å. Where a band edge is made of d levels whose shell isn't full, DD-RSH-CAM's gap can be far too wide: by 1 to 3 eV in the monoxides from MnO to NiO (Liu et al., 2020, J. Phys.: Condens. Matter 32, 015502). In our tests it is 0.7 eV too wide in TiO₂, whose shell is empty, and in LiCoO₂, whose cobalt has no moment, it is 6.5 eV where HSE06 gives 4.2. In our tests DD-RSH-CAM gives Cu₂O its measured gap, but makes those of CuCl, CuBr and CuI 0.5 to 0.8 eV too wide.", "As the Fermi level rises through the gap, the defect's charge goes from +1 to 0. (+1/0) is shallow: no deeper state of its electron was found, and a hydrogen-like model with a calculated band mass of 0.71 free-electron masses binds it by roughly 0.01 eV. No negative state was found to be stable in the gap (but no starting structure put a second electron into the first one's distortion).", "Counting from the valence-band top, the study from r²SCAN's energies, in HSE06's gap of 1.4 eV, has (+1/0) at 1.31 eV. That puts (+1/0) 0.09 eV below HSE06's conduction-band bottom. That study's energy at a charge of 0 isn't plain r²SCAN's, whose self-interaction tends to spread a carrier. The trapped electron's energy is taken from its orbital, as calculated in the same structure without that carrier.", "At a charge of +1, it has 4 S at 2.34 Å, where Cu had 4 S at 2.27 to 2.32 Å.", "At a charge of −1 the extra electrons spread widely from each of the search's usual starting structures that settled in PBEsol, whose conduction band lies too low. So four distorted starting structures were relaxed again at a k-point where that band lies 0.12 eV higher. None gave a settled structure with those electrons localised in the gap. A DX centre isn't ruled out."]}, "run_times": {"this_property": ["Our DFT code, r²SCAN DFPT permittivity and Born charges with their ground state (12 atoms, 120 k-points, 675-point k-mesh for the density and further k-points of its own for the field's response): 1.8 min on 16 vCPUs (AMD EPYC).", "Our DFT code, RPA@r²SCAN dielectric matrix at one q-point with its ground state (12 atoms, 3 k-points, 980 empty bands, 150 eV screening cutoff): 13 s on 16 vCPUs (AMD EPYC).", "Our DFT code, DD-RSH-CAM single point (12 atoms, 96 k-points): 2.3 min on 16 vCPUs (AMD EPYC).", "Our DFT code, DD-RSH-CAM's screened stand-in single point with band energies (12 atoms, 96 k-points, bands at 1 k-point): 2.1 min on 16 vCPUs (AMD EPYC).", "Our DFT code, r²SCAN single point (12 atoms, 48 k-points): 5 s on 4 vCPUs (AMD EPYC).", "Our DFT code, HSE06 single point with band energies (12 atoms, 96 k-points, bands at 1 k-point): 95 s on 16 vCPUs (AMD EPYC).", "Our DFT code, r²SCAN single point with band energies (12 atoms, 96 k-points, bands at 4 k-points): 12 s on 4 vCPUs (AMD EPYC).", "Our DFT code, r²SCAN DFPT Γ-point phonons, permittivity and Born charges with their ground state (12 atoms, 120 k-points, 675-point k-mesh for the density and further k-points of its own for the field's response): 2.2 min on 16 vCPUs (AMD EPYC).", "pydefect, finite-size charge corrections, 13 runs: 2 to 5 s each on 4 vCPUs (AMD EPYC), summing to 41 s.", "Its runs, timed or not, include those on the perfect crystal, and the semilocal search for the defect's structures."]}}